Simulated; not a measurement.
{"formula": "MnPd5Ag2", "space_group": "I4/mmm", "property": "magnetic moments under pressure", "method": {"name": "r²SCAN, from cells of slightly less and more volume with the shape and atoms relaxed, at 0 K", "program": "dft", "known_error": "In our tests of r²SCAN on three strongly magnetic metals, the net moment's fall with pressure was within 12% of the measured one in two of them, but three times too small in YFe₂, and in 29 crystals whose d ln m/d ln V was 1 or more, another meta-GGA found no magnetic order in half, and typically differed by a factor of two in the rest."}, "notes": ["The remaining notes are on the crystal's structure and ground state.", "r²SCAN can give a metal moments that are too large, or that the real one lacks, and can choose the wrong order."], "caution": "The crystal's structure or ground state is in some doubt; see the notes after the results.", "structure": {"cell": {"a": 3.954, "c": 15.808}, "sites": [["Mn", "2a", 0, 0, 0], ["Pd", "2b", 0, 0, 0.5], ["Pd", "8g", 0, 0.5, 0.1202], ["Ag", "4e", 0, 0, 0.2502]], "relaxed_in": "r²SCAN", "starting_structure": "a calculated one from the Alexandria database"}, "values": {"log_moment_slope_with_log_volume": 0.29, "hydrostatic_bulk_modulus_GPa": 149}, "ground_state": {"method": "r²SCAN", "program": "dft", "energy_above_hull_meV_per_atom": 8, "magnetic_order": "ferromagnetic", "kind_of_order_is_decided_in_this_method": false}, "notes_on_the_results": {"notes": ["With 2% less and more volume (steps of 0.02 in ln V), and the shape and atoms relaxed, in the same magnetic order, the pressure changes by +3.14 and −2.82 GPa, which is a bulk modulus of 149 GPa. Each 1% of volume changes a by 0.34% and c by 0.31%.", "The integral of the spin density's size, which is 0.68 μB per atom, changes by −0.59% when squeezed and by +0.58% when stretched, so d ln m/d ln V is 0.29. The net moment changes by −0.032 and +0.030 μB per formula unit.", "The remaining notes are on the crystal's structure and ground state.", "The magnetic order is undecided, since the lowest states are too close to rank with confidence."]}, "run_times": {"this_property": ["r²SCAN relaxation in a fixed cell, 7 runs (8 atoms, 800 k-points, spin-polarised): from 14 s (1 step) to 20 s (3 steps) on 16 vCPUs (AMD EPYC), summing to 1.9 min."]}}